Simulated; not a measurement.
{"formula": "LaRu2Sn2B", "space_group": "P4/mmm", "property": "Bader charges", "method": {"name": "r²SCAN, with Bader's analysis of the density", "program": "our DFT code", "known_error": "In our tests on over 100 crystals, our DFT code's and VASP's mean charges of an element differed by 0.01 e in the median, and by about 0.3 e at most, in perchlorates, where our DFT code's match a calculation with all the electrons."}, "notes": ["A Bader charge is not an oxidation state: in a salt it's usually smaller, and in an alloy it also counts how the atoms share the space.", "Our own script averages the atoms' charges, and gives any maximum of the density on a bond between two like atoms of a non-metal or metalloid to those atoms.", "Electrons between the atoms, as in an electride, count as an atom's unless the density has a maximum there.", "The values leave out spin–orbit coupling."], "values": {"mean_charges_e": {"La": 1.41, "Ru": -0.46, "Sn": -0.09, "B": -0.32}, "mean_basin_volumes_Å3": {"La": 22.6, "Ru": 17.9, "Sn": 22.1, "B": 10.0}}, "structure": {"cell": {"a": 4.288, "c": 6.121}, "sites": [["La", "1a", 0, 0, 0], ["Ru", "2e", 0, 0.5, 0.5], ["Sn", "2h", 0.5, 0.5, 0.2324], ["B", "1b", 0, 0, 0.5]], "relaxed_in": "r²SCAN", "starting_structure": "a calculated one from the Alexandria database"}, "ground_state": {"method": "r²SCAN", "program": "our DFT code", "energy_above_hull_meV_per_atom": 54, "magnetic_order": "none"}, "run_times": {"this_property": ["Our DFT code, r²SCAN single point with Bader charges (6 atoms, 768 k-points): 30 s on 4 vCPUs (Intel Xeon)."]}}